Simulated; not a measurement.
{"formula": "CsPbVI6", "space_group": "P1", "property": "refractive index and optical absorption", "method": {"name": "r²SCAN+U+rVV10 by independent particles, moved to HSE06's gap, without excitons, local fields, phonons or spin–orbit coupling", "program": "dft", "known_error": "We have no test on magnets, and in our tests on 54 other crystals with direct gaps over 1.2 eV, it missed the refractive index measured below the gap by 3% on average."}, "notes": ["In a magnet one shift for all transitions is crude, and those within an ion's own shell, which colour many such crystals, are missing. If p, d or f levels of Pb and I form a band edge, spin–orbit coupling mixes them, which can brighten a weak or forbidden transition, though not one that parity forbids, and can shrink the spread between polarisations.", "HSE06 can hold up moments and open a false gap in a compound that is really a metal, as many with one d electron or a mixed valence are.", "The onsets share the error of HSE06's gap. In our tests on 44 magnetic insulators of 3d metals, HSE06 missed the measured gap, mostly an edge of absorption, by 0.7 eV on average, and was usually too wide.", "Coordinates of k are in the reciprocal axes of the conventional cell.", "The remaining notes are on the crystal's structure and ground state.", "In our tests on five chlorides and bromides, the gap in r²SCAN with a U was up to 1.5 eV too narrow.", "With spin–orbit coupling a gap in r²SCAN+U+rVV10 is usually too narrow, so it needn't be nearer the real one than the gap without.", "r²SCAN+U+rVV10 can choose the wrong magnetic order, or give one to a crystal that really has none.", "With a U, an order of the d orbitals can distort a crystal far more than it really does."], "caution": "Some of these results are doubtful; see the notes after them.", "values": {"refractive_index_at_long_wavelengths": 2.27, "electronic_permittivity": 5.16, "refractive_index_at_589_nm": 2.31, "refractive_index_at_589_nm_by_polarisation": {"nearly perpendicular to the ab plane": 2.11, "at 8° from a": 2.39, "at 12° from b": 2.44}, "birefringence_at_long_wavelengths": 0.127, "birefringence_at_589_nm": 0.33, "abbe_number": null, "onset_of_direct_absorption_at_1_per_μm_eV": 1.81, "onset_above_band_gap_eV": 0.04, "onset_of_direct_absorption_at_10_per_μm_eV": 3.31, "direct_absorption_at_589_nm_per_μm": 7.3, "efficiency_of_an_ideal_solar_cell_0.5_μm_thick_by_direct_absorption_percent": 25.7}, "structure": {"cell": {"a": 6.795, "b": 7.837, "c": 7.853, "alpha": 60.11, "beta": 89.5, "gamma": 89.88}, "sites": [["Cs", "1a", 0, 0, 0], ["Pb", "1a", 0.6681, 0.3322, 0.3329], ["V", "1a", 0.7278, 0.6636, 0.6663], ["I", "1a", 0.5052, 0.3389, 0.9139], ["I", "1a", 0.5049, 0.9169, 0.743], ["I", "1a", 0.5061, 0.7459, 0.3382], ["I", "1a", 0.9801, 0.4672, 0.536], ["I", "1a", 0.9804, 0.5382, 0.9906], ["I", "1a", 0.9807, 0.9916, 0.47]], "relaxed_in": "r²SCAN+U+rVV10 (U = 1 eV on V)", "starting_structure": "a calculated one from the Alexandria database"}, "ground_state": {"method": "r²SCAN+U+rVV10", "program": "dft", "energy_above_hull_meV_per_atom": 56, "magnetic_order": "ferromagnetic", "kind_of_order_is_decided_in_this_method": false}, "notes_on_the_results": {"notes": ["Every transition is moved up by 0.85 eV, which makes the least direct gap 1.81 eV, as in HSE06. The band gap in HSE06 is 1.77 eV, and without phonons nothing is absorbed between the two.", "The transition across r²SCAN+U+rVV10's least direct gap, at a point near k = (0.04, −0.15, 0.04), is weak: its Kane energy 2|p|²/m is 0.15 eV, as a mean over polarisations. The first transition at that point whose mean Kane energy is 1 eV or more lies 2.81 eV higher.", "Some polarisation reaches 1 per μm at 1.81 eV, and at 1.92 eV all of them do, a spread of 0.12 eV. The first polarisation lies nearly perpendicular to the ab plane and the last nearly perpendicular to the bc plane, 84° apart.", "Up to 9 eV, the mean ε₂, smoothed by 0.1 eV, has peaks of 1.5 at 2.0 eV and 7.7 at 5.0 eV.", "Light of 589 nm lies above the direct gap, so the index there is the real part of a complex one, which we haven't tested and which can change fast with the wavelength. The mean index doesn't rise from 656 nm to 486, where it is 2.57 and 2.34, so it has no Abbe number.", "Sunlight (AM1.5G) offers 20.6 mA/cm² above the band gap of 1.77 eV, of which a film 500 nm thick on a mirror, with no reflection at its front, absorbs 19.1. With only the radiative loss of a perfect absorber with that gap, a film's efficiency would be 25.7%.", "Spin–orbit coupling, which is left out, narrows the band gap by an estimated 0.24 eV, and may move the onsets by as much. The absorption at 589 nm could then be much stronger.", "The remaining notes are on the crystal's structure and ground state.", "The crystal's relaxation moved far from the starting structure.", "The crystal's relaxation began in space group P312 with 9 atoms in the primitive cell, and didn't keep that symmetry.", "The magnetic order is undecided, since the lowest states are too close to rank with confidence."]}, "run_times": {"this_property": ["HSE06 single point with band energies (9 atoms, 3×3×3 k-mesh, bands at 10 k-points, spin-polarised): 2.7 min on 16 vCPUs (Intel Xeon).", "r²SCAN+U+rVV10 single point with independent-particle optics (9 atoms, 150 k-points, 136 bands, k·p interpolation between the k-points, spin-polarised): 76 s on 16 vCPUs (AMD EPYC).", "r²SCAN+U+rVV10 single point with independent-particle optics (9 atoms, 150 k-points, 1 k-point for the optics, 22 empty bands, spin-polarised): 86 s on 16 vCPUs (AMD EPYC).", "Together these used 87 vCPU-minutes."]}}